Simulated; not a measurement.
{"formula": "NiPdO3", "space_group": "R-3", "property": "infrared spectrum", "method": {"name": "r²SCAN+U (U = 2.4 eV on Ni), from the harmonic vibrations at Γ and the Born charges, with those charges from Berry phases, and with the electronic permittivity in HSE06", "program": "dft", "known_error": "In our tests of r²SCAN on 200 measured infrared and Raman lines of 41 crystals, half of the frequencies were within 1.6% and nine in ten within 7%, soft ones worst, but no intensity was compared with a measurement; none of those tests was on a magnet."}, "notes": ["In our tests HSE06's electronic permittivity was 5% below the measured one in MnO, and 7 to 25% below PBEsol+U's in four oxides.", "By symmetry, the optical modes are 5Ag + 5Eg, seen in Raman spectra alone; and 4Au + 4Eu, seen in infrared spectra alone.", "Only a few kinds of bond are examined in naming a mode's motion, so it may also stretch others.", "The lines are at their harmonic, transverse frequencies. Stability away from Γ wasn't calculated. Intensities are areas, averaged over directions and for a mole of the formula as it's written. A relative one has the largest as 100, and is null where symmetry forbids the line. Brackets give the direction of the field that is absorbed. Only the main shares of the kinetic energy are given.", "The remaining notes are on the crystal's structure and ground state.", "In our tests on oxides of divalent Mn or Ni, the gap in r²SCAN with a U was mostly too narrow, by up to 1.8 eV.", "r²SCAN+U can choose the wrong magnetic order, or give one to a crystal that really has none."], "caution": "Some of these results are doubtful; see the notes after them.", "structure": {"cell": {"a": 5.096, "c": 13.755}, "sites": [["Ni", "6c", 0, 0, 0.1434], ["Pd", "6c", 0, 0, 0.3429], ["O", "18f", 0.0071, 0.3076, 0.2507]], "relaxed_in": "r²SCAN+U (U = 2.4 eV on Ni)", "starting_structure": "a guess, made by putting other elements into another crystal's structure, and relaxing or resizing it with learned potentials"}, "values": {"infrared_active_lines": 8, "strongest_line_cm-1": 557, "its_intensity_km_per_mol": 791, "total_intensity_km_per_mol": 2337, "highest_polar_longitudinal_frequency_cm-1": 652, "lines": [{"frequency_cm-1": 188, "symmetry": "Ag", "relative_intensity": null, "raman_active": true, "kinetic_energy": "Ni 76%, Pd 21%"}, {"frequency_cm-1": 223, "symmetry": "Eu (⊥ c)", "relative_intensity": 5, "raman_active": false, "kinetic_energy": "Ni 66%, Pd 30%"}, {"frequency_cm-1": 236, "symmetry": "Eg", "relative_intensity": null, "raman_active": true, "kinetic_energy": "Ni 91%"}, {"frequency_cm-1": 251, "symmetry": "Ag", "relative_intensity": null, "raman_active": true, "kinetic_energy": "Pd 69%, Ni 22%"}, {"frequency_cm-1": 270, "symmetry": "Au (∥ c)", "relative_intensity": 20, "raman_active": false, "kinetic_energy": "Ni 72%, Pd 18%", "motion": "stretches Ni–O"}, {"frequency_cm-1": 294, "symmetry": "Eg", "relative_intensity": null, "raman_active": true, "kinetic_energy": "Pd 70%, O 29%"}, {"frequency_cm-1": 362, "symmetry": "Eg", "relative_intensity": null, "raman_active": true, "kinetic_energy": "O 73%, Pd 21%"}, {"frequency_cm-1": 382, "symmetry": "Au (∥ c)", "relative_intensity": 0, "raman_active": false, "kinetic_energy": "O 90%"}, {"frequency_cm-1": 386, "symmetry": "Eu (⊥ c)", "relative_intensity": 10, "raman_active": false, "kinetic_energy": "O 97%", "motion": "stretches Ni–O"}, {"frequency_cm-1": 428, "symmetry": "Ag", "relative_intensity": null, "raman_active": true, "kinetic_energy": "O 99%", "motion": "stretches Ni–O"}, {"frequency_cm-1": 532, "symmetry": "Eg", "relative_intensity": null, "raman_active": true, "kinetic_energy": "O 98%", "motion": "stretches Pd–O"}, {"frequency_cm-1": 534, "symmetry": "Ag", "relative_intensity": null, "raman_active": true, "kinetic_energy": "O 91%", "motion": "stretches Pd–O"}, {"frequency_cm-1": 548, "symmetry": "Au (∥ c)", "relative_intensity": 44, "raman_active": false, "kinetic_energy": "O 88%", "motion": "stretches Pd–O and Ni–O"}, {"frequency_cm-1": 557, "symmetry": "Eu (⊥ c)", "relative_intensity": 100, "raman_active": false, "kinetic_energy": "O 86%", "motion": "stretches Pd–O"}, {"frequency_cm-1": 580, "symmetry": "Au (∥ c)", "relative_intensity": 24, "raman_active": false, "kinetic_energy": "O 89%", "motion": "stretches Pd–O"}, {"frequency_cm-1": 590, "symmetry": "Eu (⊥ c)", "relative_intensity": 92, "raman_active": false, "kinetic_energy": "O 90%", "motion": "stretches Pd–O and Ni–O"}, {"frequency_cm-1": 596, "symmetry": "Eg", "relative_intensity": null, "raman_active": true, "kinetic_energy": "O 94%", "motion": "stretches Pd–O and Ni–O"}, {"frequency_cm-1": 616, "symmetry": "Ag", "relative_intensity": null, "raman_active": true, "kinetic_energy": "O 99%", "motion": "stretches Ni–O and Pd–O"}]}, "ground_state": {"method": "r²SCAN+U", "program": "dft", "energy_above_hull_meV_per_atom": 0, "magnetic_order": "antiferromagnetic"}, "notes_on_the_results": {"notes": ["The second strongest line, at 590 cm⁻¹, is 92% as strong as the strongest, so a small error could make them change places.", "The Born charges, as means over directions and each element's atoms, are 2.12 for Ni, 2.86 for Pd and −1.66 for O. A line's dipole needn't follow from the mean Born charges, since their principal values run from 1.79 to 2.79 for Ni, from 1.88 to 3.34 for Pd and from −2.40 to −0.58 for O."]}, "run_times": {"this_property": ["r²SCAN+U finite-difference Γ-point phonons with their ground state (10 atoms, 162 k-points, spin-polarised): 2.4 min on 16 vCPUs (AMD EPYC).", "r²SCAN+U single point with Berry-phase polarisation (10 atoms, 6×6×6 k-mesh, spin-polarised): 18 s on 4 vCPUs (AMD EPYC).", "r²SCAN+U single point with Berry-phase polarisation, 10 runs (10 atoms, 6×6×6 k-mesh, spin-polarised): 19 to 23 s each on 16 vCPUs (AMD EPYC), summing to 3.5 min.", "HSE06 single point (10 atoms, 50 k-points, spin-polarised): 20 s on 16 vCPUs (AMD EPYC).", "HSE06 DFPT permittivity and Born charges with their ground state (10 atoms, 50 k-points, further k-points of its own for the field's response, spin-polarised): 2.2 min on 16 vCPUs (AMD EPYC).", "Together these used 2.3 vCPU-hours."]}}